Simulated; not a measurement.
{"formula": "Ru2TaSi", "space_group": "I4/mmm", "property": "plasma frequency and Fermi velocity", "method": {"name": "r²SCAN", "program": "The DFT code and BoltzTraP2 26.3.1", "known_error": "In our tests on 28 metals, its plasma frequencies missed the measured ones by 13% in the median and were mostly too high, most of all in the magnets Fe and FeSn, at 1.7 and 2.6 times the measured."}, "notes": ["BoltzTraP2 interpolated the bands from 330 irreducible k-points. The sums over the Fermi surface are at 300 K, without spin–orbit coupling. The plasma frequency is Drude's, unscreened. All electrons are taken to have one mean free path λ, which isn't calculated. Correlations that make electrons heavier are left out."], "structure": {"cell": {"a": 4.126, "c": 6.664}, "sites": [["Ru", "4d", 0, 0.5, 0.25], ["Ta", "2a", 0, 0, 0], ["Si", "2b", 0, 0, 0.5]], "relaxed_in": "r²SCAN", "starting_structure": "a calculated one from the Open Quantum Materials Database"}, "values": {"plasma_frequency_eV": 4.43, "rms_fermi_velocity_1e5_m_per_s": 5.39, "resistivity_times_mean_free_path_1e-16_ohm_m2": 13.6, "lowest_plasma_frequency_eV": 2.45, "highest_plasma_frequency_eV": 6.86, "resistivity_times_mean_free_path_along_best_axis_1e-16_ohm_m2": 5.59, "resistivity_times_mean_free_path_along_worst_axis_1e-16_ohm_m2": 48.6}, "ground_state": {"method": "r²SCAN", "program": "dft", "energy_above_hull_meV_per_atom": 42, "magnetic_order": "none"}, "notes_on_the_results": {"notes": ["The plasma frequency is 2.45 eV in the ab plane and 6.86 along c, with a root mean square of 4.43. On their own k-mesh, these sums have 0.37 states per eV and atom at the Fermi level.", "The resistivity times λ is 48.6 × 10⁻¹⁶ Ω m² in the ab plane and 5.59 along c, with a harmonic mean of 13.6."]}, "run_times": {"this_property": ["r²SCAN single point with band energies, 3 runs (4 atoms, 800 k-points): from 7 s (bands at 126 k-points) to 18 s (bands at 320 k-points) on 4 vCPUs (AMD EPYC), summing to 34 s.", "BoltzTraP2, band interpolation and Boltzmann transport, 2 runs (4 atoms, 5 bands): 7 s (126 irreducible k-points) and 9 s (330 irreducible k-points) on 4 vCPUs (AMD EPYC).", "Together these used 3.3 vCPU-minutes."]}}